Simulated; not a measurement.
{"formula": "GeSi3", "space_group": "P-4m2", "property": "a dopant's or impurity's charge states, levels and formation energy", "of": {"defect": "Sn on Si's site", "site": ["Si", "2g", 0, 0.5, 0.2549]}, "series": ["Guests on Si's site in GeSi3 (P-4m2)", "Sn on Si's site in different crystals"], "results": {"r²SCAN": {"method": {"name": "r²SCAN supercell at one k-point, searched from several starting structures in PBEsol, corrected for its size, and set against HSE06's band edges, with the energies of the states that are stable or nearly so from a larger supercell of 96 atoms at four k-points", "program": "VASP 6.6.1 for the supercells and the alignment of the band edges, and our DFT code for the host's permittivities, gap in HSE06 and competing phases, with our own scripts for the search, the relaxations and the size correction", "known_error": "As it's run here, against 16 measured levels of s and p elements on a site (12 in Si or Ge), this method was 0.09 eV off on average, or 7% of the gap (34% at worst), where guessing mid-gap is 31% off. That passed our mark. It gave no value for 2 more. For impurities of all sorts it missed our pass mark in Ge, since it lacked over a fifth of the levels and it often mistook the change from one guest to another: 29 levels were 24% of the gap off on average, and mostly too high. The tests of the method as it's run here weren't blind: the calculation, and our rules for which values count, were refined after results on those cases had been seen, though nothing was fitted to them. Formation energies were checked only for 8 interstitial 3d metals in Si, and were 0.43 eV (16%) from measured ones on average, and mostly too low.", "formation_energies": "They are VASP's, all raised by 0.01 eV, which is our DFT code's difference from it on single points at a charge of 0, each with its own elements. That is because VASP's PAW files here are lighter."}, "values": {"host_band_gap_in_HSE06_eV": 0.92, "stable_charges": [0], "transition_levels": [], "formation_energy_with_fermi_level_at_valence_band_top_eV": {"0": 0.5}, "formation_energy_with_fermi_level_in_mid_gap_eV": 0.5, "growth_for_these_energies": {"favours_the_defect": "most", "chemical_potentials_from_elements_at_0_K_eV": {"Sn": 0.0, "Si": 0.0}, "in_equilibrium_with": ["the phases into which the crystal would decompose, in its place", "elemental Si", "elemental Sn"]}}, "bader_charges": {"method": "Bader's partition of r²SCAN's density in our DFT code, on VASP's structures and spins, in units of e. They are usually much smaller than formal charges.", "doubt": "For this defect, or for many in silicon, our DFT code warned of the partition, or left some electrons in basins without a nucleus. So all these charges may be far off.", "by_the_cell's_charge": {"0": {"guest": 0.26, "atom_that_it_replaces": 0.17, "nearest_neighbours": [{"element": "Ge", "count": 2, "mean_charge": -0.44, "in_the_perfect_crystal": -0.37}, {"element": "Si", "count": 2, "mean_charge": -0.06, "in_the_perfect_crystal": 0.05}]}}}, "second_code": {"method": "Our DFT code repeated the stable states in r²SCAN as single points on VASP's structures and spins, with its own PAW files and its own energies of the elements. It then searched each for a lower electronic state, with the spin free and the atoms held. The structures, the band edges, any change in a larger supercell and any hydrogen-like estimate are taken from the first calculation, so those aren't checked.", "formation_energy_from_the_elements_in_mid_gap": {"VASP_eV": 0.49, "dft_eV": 0.5, "difference_as_percent": 1.4}, "search_by_charge": {"0": "It found no state more than 0.05 eV lower."}}}, "HSE06": {"method": {"name": "HSE06 supercell at one k-point, with the atoms relaxed from where r²SCAN left them after a search in PBEsol, and corrected for its size, with r²SCAN's changes of energy in a larger supercell of 96 atoms at four k-points", "program": "Our DFT code, after the semilocal runs in VASP 6.6.1, with our own scripts for the search, the relaxations and the size correction", "known_error": "As it's run here, against 18 measured levels of s and p elements on a site (13 in Si or Ge), this method was 0.08 eV off on average, or 9% of the gap (36% at worst), and mostly too high, where guessing mid-gap is 32% off. That passed our mark. For impurities of all sorts it missed our pass mark in Ge, since it lacked over a fifth of the levels and it often mistook the change from one guest to another: 30 levels were 24% of the gap off on average, and mostly too high. The tests of the method as it's run here weren't blind: the calculation, and our rules for which values count, were refined after results on those cases had been seen, though nothing was fitted to them."}, "values": {"host_band_gap_eV": 0.91, "stable_charges": [0], "transition_levels": []}}, "DD-RSH-CAM": {"method": {"name": "DD-RSH-CAM supercell at one k-point, with the atoms relaxed from where r²SCAN left them after a search in PBEsol, and corrected for its size, with r²SCAN's changes of energy in a larger supercell of 96 atoms at four k-points", "program": "Our DFT code, after the semilocal runs in VASP 6.6.1, with our own scripts for the search, the relaxations and the size correction", "known_error": "As it's run here, against 16 measured levels of s and p elements on a site (13 in Si or Ge), this method was 0.10 eV off on average, or 10% of the gap (42% at worst), and mostly too high, where guessing mid-gap is 31% off. That passed our mark. It gave no value for 2 more. For impurities of all sorts it missed our pass mark in Ge, since it lacked over a fifth of the levels and it often mistook the change from one guest to another: 30 levels were 23% of the gap off on average, and mostly too high. The tests of the method as it's run here weren't blind: the calculation, and our rules for which values count, were refined after results on those cases had been seen, though nothing was fitted to them."}, "values": {"host_band_gap_eV": 0.86, "stable_charges": [0], "transition_levels": []}}}, "agreement": "The functionals r²SCAN, HSE06 and DD-RSH-CAM agree that this defect stays neutral, with no donor or acceptor level. These results aren't independent: the hybrids start from r²SCAN's structures and spins, or from each other's, and try no other charge, and r²SCAN takes HSE06's band edges.", "formation_energy_from_the_elements_in_mid_gap": {"about": "The guest comes from its element at 0 K, and any atom that it replaces returns to its own, so no compound limits their chemical potentials. The Fermi level is in the middle of HSE06's gap, and each method has its own lowest charge there. The elements have r²SCAN's structures and magnetic orders in each method, but for weak moments and moves worth under 0.05 eV, and any change that r²SCAN found in a larger supercell is added in each. Unless it's noted otherwise, the r²SCAN and rev-vdW-DF2 values are VASP's, shifted by our DFT code's difference from it on single points in r²SCAN. The HSE06 value comes from the same code and supercells as its levels, with no dispersion forces. The rev-vdW-DF2 value comes from single points in VASP on r²SCAN's structures and spins, at each charge within 0.5 eV of the lowest in r²SCAN. HSE06's and rev-vdW-DF2's formation energies haven't been checked against measurements.", "r²SCAN": {"program": "VASP, shifted towards our DFT code", "charge": 0, "energy_eV": 0.5}, "HSE06": {"program": "our DFT code", "charge": 0, "energy_eV": 0.49, "by_charge_with_fermi_level_at_valence_band_top_eV": {"0": 0.49}}, "rev-vdW-DF2": {"program": "VASP, shifted towards our DFT code", "charge": 0, "energy_eV": 0.56}, "agreement": {"on_the_sign": "they agree", "spread_eV": 0.07, "spread_as_percent_of_the_mean_size": 14}}, "explaining_quantities": {"about": "These are for the first supercell, and the charges that came out stable, except those whose energy is only an estimate. Each functional relaxes from the last one's structure, and stops once it's predicted to gain under 8 meV more (16 in r²SCAN, after its first step), so distances may be a few hundredths of an Å off its own minimum, or still the last one's. One k-point can split bonds that should be equal, by as much as 6% for a soft centre in a narrow gap, and so a splitting of that size doesn't show a real distortion. A guest's move off its site may be false too. Orbitals are Kohn–Sham ones at the supercell's one k-point, which misses the band edges, and count from that functional's own valence-band top with no correction for the cell's charge, so they aren't transition levels. The nearest atoms needn't all be bonded.", "host_band_edges_on_r²SCAN's_structure_with_the_mean_potentials_aligned": {"r²SCAN": {"valence_band_top_eV": 0.0, "conduction_band_bottom_eV": 0.57}, "HSE06": {"valence_band_top_eV": -0.23, "conduction_band_bottom_eV": 0.69}}, "host_static_permittivity_in_r²SCAN_principal_values": [12.4, 12.4, 12.4], "r²SCAN": {"moments_and_shares": "within VASP's atomic spheres", "nearest_atoms_of_the_replaced_atom_Å": {"Si": [2.36, 2.36], "Ge": [2.39, 2.39]}, "by_charge": {"0": {"no_atom_moved_in_this_functional": true, "nearest_atoms_Å": {"Si": [2.55, 2.55], "Ge": [2.57, 2.57]}, "guest_off_its_site_Å": 0.01, "largest_move_of_a_host_atom_Å": 0.19, "the_cell's_moment_μB": 0, "highest_filled_orbital": {"eV": -0.17, "percent_on_the_guest": 6}, "lowest_empty_orbital": {"eV": 1.14, "percent_on_the_guest": 2}}}}, "HSE06": {"moments_and_shares": "Hirshfeld's and Voronoi's, in our DFT code", "nearest_atoms_of_the_replaced_atom_Å": {"Si": [2.36, 2.36], "Ge": [2.39, 2.39]}, "by_charge": {"0": {"no_atom_moved_in_this_functional": true, "nearest_atoms_Å": {"Si": [2.55, 2.55], "Ge": [2.57, 2.57]}, "guest_off_its_site_Å": 0.01, "largest_move_of_a_host_atom_Å": 0.19, "the_cell's_moment_μB": 0, "highest_filled_orbital": {"eV": -0.2, "percent_on_the_guest": 4}, "lowest_empty_orbital": {"eV": 1.5, "percent_on_the_guest": 2}}}}, "DD-RSH-CAM": {"moments_and_shares": "Hirshfeld's and Voronoi's, in our DFT code", "nearest_atoms_of_the_replaced_atom_Å": {"Si": [2.36, 2.36], "Ge": [2.39, 2.39]}, "by_charge": {"0": {"no_atom_moved_in_this_functional": true, "nearest_atoms_Å": {"Si": [2.55, 2.55], "Ge": [2.57, 2.57]}, "guest_off_its_site_Å": 0.01, "largest_move_of_a_host_atom_Å": 0.19, "the_cell's_moment_μB": 0, "highest_filled_orbital": {"eV": -0.19, "percent_on_the_guest": 4}, "lowest_empty_orbital": {"eV": 1.42, "percent_on_the_guest": 2}}}}}, "structure": {"host": {"relaxed_in": "r²SCAN", "relaxed_by": "our DFT code", "cell": {"a": 3.886, "c": 5.493}, "sites": [["Ge", "1a", 0, 0, 0], ["Si", "1c", 0.5, 0.5, 0.5], ["Si", "2g", 0, 0.5, 0.2549]], "starting_structure": "an ordered model of a disordered alloy, made by putting other elements into a structure from the Materials Project or the Crystallography Open Database and relaxing it with the learned potential PET-OMat"}, "defect_in_r²SCAN": {"supercell_vectors_Å": [[-3.886, -7.771, -5.493], [3.886, -7.771, 5.493], [-7.771, 3.886, 5.493]], "the_16_nearest_atoms_from_the_guest_by_charge_Å": {"0": [["Si", 2.09, 0.01, 1.46], ["Si", -2.09, 0.0, 1.45], ["Ge", 0.0, 2.07, -1.52], ["Ge", 0.0, -2.07, -1.51], ["Si", -1.96, -1.96, 2.72], ["Si", -1.97, 1.96, 2.72], ["Si", 1.98, -1.96, 2.72], ["Si", -0.01, 3.9, -0.01], ["Si", 0.02, -3.9, 0.0], ["Si", 1.98, 1.97, 2.72], ["Si", -3.92, -0.01, -0.02], ["Si", 3.93, 0.01, 0.02], ["Si", -1.96, 1.96, -2.84], ["Si", 1.97, -1.96, -2.84], ["Si", 1.97, 1.96, -2.84], ["Si", -1.97, -1.98, -2.85]]}}}, "notes": {"on all the methods": ["Charges from +2 to −2 were calculated, in a supercell of 48 atoms whose images lie 10.3 Å apart. There, at one mean-value k-point, away from Γ, VASP relaxed 34 defect structures with PBEsol, and then, with r²SCAN, the best at each charge that the defect held. A relaxation stops, often at its first step in the second functional, once it is predicted to gain under 4 meV more in the first or 8 meV in the second (16 after its first step), and that gain is counted. One that runs out of steps may have up to 50 meV left. The size correction (after Kumagai and Oba) uses a static permittivity of 12.4. Of the structures in PBEsol, 4 began from random distortions on the reported site, at a charge of 0. Where PBEsol left other forms near the best there, the lowest few were relaxed in r²SCAN too. That stage found no clearly lower state that is counted. Each of two sites of Si had its own search through the charges. The numbers here are for the site Si2, on which the defect costs least in r²SCAN, to within 0.1 eV, in mid-gap.", "At a charge of 0, it has 2 Si at 2.55 Å and 2 Ge at 2.57 Å, where Si had 2 Si at 2.36 Å and 2 Ge at 2.39 Å.", "The levels on the other site are only for information, and are from r²SCAN's energies in the first supercell, counted from HSE06's valence-band top. On Si1 it costs 0.09 eV more in mid-gap, and has no level in the gap.", "An electron that might trap itself beside it wasn't sought.", "Only the nearest neighbours are listed, so longer bonds may be left out.", "An element's sites are numbered in the order in which the structure lists them.", "Every value leaves out spin–orbit coupling, which in r²SCAN narrows the host's gap by 0.04 eV (7%).", "The host was relaxed with its symmetry kept. On a coarser k-mesh that both codes took, VASP's gap with the supercell's PAW files differs from our DFT code's in HSE06 by +0.010 eV (+1.1%), and in DD-RSH-CAM by +0.031 eV (+3.5%).", "DD-RSH-CAM's share of exact exchange comes from the electronic permittivity in r²SCAN, and wasn't made self-consistent. Fitted to the screening in the random-phase approximation on r²SCAN's bands, its inverse range is 1.23 Å⁻¹.", "The search can still miss a lower structure. In 91 settled defects of a random sample, twelve further random starting structures at each charge that they held lowered the least energy at some Fermi level by over 0.1 eV in 11, in r²SCAN's first supercell. The median of those falls was 0.4 eV (17% of the gap), and the largest 1.9 eV. Counting unstable charges too, 27 of 424 states fell by over 0.1 eV. This record's values include no such further random structures.", "To scale any error here, 0.1 eV is 11% of this crystal's gap in HSE06. The tests and other runs of ours that the methods' notes cite mostly used earlier builds of the programs."], "on r²SCAN": ["Aligned by the mean electrostatic potential, HSE06's valence-band top lies 0.23 eV below r²SCAN's, and its conduction-band bottom 0.12 eV above r²SCAN's, whose gap is 0.57 eV with the supercell's settings. Unless it is said below, a deep level stays put while those edges move, so its depth changes by that edge's shift.", "With r²SCAN, VASP also relaxed the states that are stable or nearly so in a larger supercell, of 96 atoms whose images lie 13.5 Å apart, and corrected them likewise. That changed their energies by −0.02 eV at 0. In that cell they and the perfect crystal were last relaxed with four k-points in place of one, which by itself changed their energies by up to 0.01 eV. The results include those changes, while the structures are the first cell's. Any other charge takes the change of the nearest one that was repeated. Counting from the valence-band top, the first cell alone gave no level in the gap.", "The defect is neutral at every Fermi level, with no level in the gap.", "These energies put the crystal 8 meV per atom above its competing phases of other formulas, which is within the functional's error, so it is taken as level with them, which narrows the chemical potentials' range or fixes them.", "The chemical potentials rest on energies at 0 K in r²SCAN, by our DFT code, of the elements, the host and any competing phases, each relaxed within its symmetry and searched for lower magnetic states in small cells. Those phases were picked from lists of known and predicted crystals by earlier calculations and learned potentials' estimates, so one may have been missed. Unmeasured cells that seem to be only the host with a little of the guest weren't counted."], "on HSE06": ["Our DFT code then relaxed the perfect cell and one of the defect's structures in HSE06, on the same lattice. The perfect cell's atoms hardly moved. The valence-band top and the gap of 0.91 eV are HSE06's by our DFT code for the crystal's own cell, whose atoms were relaxed likewise, but on a k-mesh and with its symmetry kept. That narrowed the gap by 0.01 eV.", "At each structure's end our DFT code searched for a lower electronic state, with the net spin free. The atoms were held in that search, so it can miss a state that is lower only once they have moved. For the states that count it found none more than 0.03 eV lower.", "With r²SCAN, VASP also relaxed the states that are stable or nearly so in a larger supercell, of 96 atoms whose images lie 13.5 Å apart, and corrected them likewise. That changed their energies by −0.02 eV at 0. In that cell they and the perfect crystal were last relaxed with four k-points in place of one, which by itself changed their energies by up to 0.01 eV. HSE06 wasn't run in that cell, and its energies at those charges are given the same changes. Any other charge takes the change of the nearest one that was repeated.", "The defect is neutral at every Fermi level, with no level found in the gap. No positive state was found to be stable in the gap. No negative state was found to be stable in the gap.", "Counting from the valence-band top, the study from r²SCAN's energies, in HSE06's gap of 0.92 eV on r²SCAN's structure, has no level in the gap.", "The defect's own relaxation in HSE06 gained 0.00 eV at 0."], "on DD-RSH-CAM": ["Our DFT code then relaxed the perfect cell and one of the defect's structures in DD-RSH-CAM, on the same lattice. The perfect cell's atoms hardly moved. The valence-band top and the gap of 0.86 eV are DD-RSH-CAM's by our DFT code for the crystal's own cell, whose atoms were relaxed likewise, but on a k-mesh and with its symmetry kept. That narrowed the gap by 0.03 eV. DD-RSH-CAM's share of exact exchange falls from 100% at short range to 8% at long range, which is the inverse of the crystal's electronic permittivity, and is half way between at 0.4 Å.", "At each structure's end our DFT code searched for a lower electronic state, with the net spin free. The atoms were held in that search, so it can miss a state that is lower only once they have moved. For the states that count it found none more than 0.03 eV lower.", "With r²SCAN, VASP also relaxed the states that are stable or nearly so in a larger supercell, of 96 atoms whose images lie 13.5 Å apart, and corrected them likewise. That changed their energies by −0.02 eV at 0. In that cell they and the perfect crystal were last relaxed with four k-points in place of one, which by itself changed their energies by up to 0.01 eV. DD-RSH-CAM wasn't run in that cell, and its energies at those charges are given the same changes. Any other charge takes the change of the nearest one that was repeated.", "The defect is neutral at every Fermi level, with no level found in the gap. No positive state was found to be stable in the gap. No negative state was found to be stable in the gap.", "Counting from the valence-band top, the study from r²SCAN's energies, in HSE06's gap of 0.9 eV, has no level in the gap.", "The defect's own relaxation in DD-RSH-CAM gained 0.00 eV at 0."]}, "run_times": ["HSE06 single point, with a search for lower states, in our DFT code (48 atoms): 65 s on 8 vCPUs (AMD EPYC).", "HSE06 relaxation, with a search for lower states, in our DFT code, 2 runs (48 atoms): 29 to 68 s each on 8 vCPUs (AMD EPYC).", "HSE06 band edges of the host in our DFT code (4 atoms): 4 s on 16 vCPUs (AMD EPYC).", "HSE06 relaxation of the host's own cell in our DFT code (4 atoms): 11 s on 8 vCPUs (Intel Xeon).", "HSE06 band edges of the host in our DFT code (4 atoms): 14 s on 8 vCPUs (Intel Xeon).", "DD-RSH-CAM single point, with a search for lower states, in our DFT code (48 atoms): 68 s on 8 vCPUs (AMD EPYC).", "DD-RSH-CAM relaxation, with a search for lower states, in our DFT code, 2 runs (48 atoms): 33 to 83 s each on 8 vCPUs (AMD EPYC).", "DD-RSH-CAM band edges of the host in our DFT code (4 atoms): 4 s on 16 vCPUs (AMD EPYC).", "DD-RSH-CAM relaxation of the host's own cell in our DFT code (4 atoms): 11 s on 8 vCPUs (AMD EPYC).", "DD-RSH-CAM band edges of the host in our DFT code (4 atoms): 12 s on 8 vCPUs (Intel Xeon).", "HSE06 single point of a reference in our DFT code, 2 runs (2 atoms): 7 to 12 s each on 8 vCPUs (AMD EPYC).", "r²SCAN single point, with a search for lower states, in our DFT code, 2 runs (48 atoms): 25 s each on 8 vCPUs (AMD EPYC).", "r²SCAN single point of a reference in our DFT code, 2 runs (2 atoms): 2 to 5 s each on 8 vCPUs (AMD EPYC)."]}